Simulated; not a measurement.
{"formula": "HgCr2Se4", "space_group": "Fd-3m", "property": "relaxed structure and ground state", "method": {"name": "PBE0", "program": "dft", "in_general": "The crystal is relaxed with density functional theory in a plane-wave PAW code, using PBE0, a hybrid functional with a quarter of exact exchange, with spin. DFT starts from a learned potential's guess (PET-MAD or PET-OMat) where that lies near the starting structure, and from the starting structure too where the guess goes far. A few collinear magnetic orders are tried wherever a moment survives, and the relaxation keeps the starting symmetry unless such an order lowers it. All this is at 0 K, for perfectly ordered crystals, without zero-point energy, spin–orbit coupling, a Hubbard U or long-range dispersion forces. Here r²SCAN relaxes each crystal first and searches its magnetic orders. PBE0 then relaxes it again on a coarser k-mesh, and its energy is corrected to the usual mesh by the change that r²SCAN shows between the two. In HSE06, where we tested it, that leaves an error of about 2 meV per atom in an insulator, and up to 20 in a metal. Where both functionals give a crystal no moments and a gap of over 0.15 eV, and r²SCAN shows that the coarser mesh displaces its structure, that is corrected in the same way."}, "caution": "Some of these results are doubtful; see the notes after them.", "values": {"volume_Å3_per_atom": 22.62, "density_g_per_cm3": 6.51, "formation_energy_eV_per_atom": -0.744, "band_gap_eV": 1.06, "least_direct_gap_eV": 1.27, "magnetic_order": "ferromagnetic", "net_spin_moment_μB_per_formula_unit": 6.0, "largest_atomic_spin_moment_μB": 3.03}, "structure": {"origin_choice": 2, "cell": {"a": 10.82}, "sites": [["Hg", "8a", 0.125, 0.125, 0.125], ["Cr", "16d", 0.5, 0.5, 0.5], ["Se", "32e", 0.2654, 0.2654, 0.2654]], "relaxed_in": "PBE0", "starting_structure": "a calculated one from the Materials Project", "before_relaxation": {"space_group": "Fd-3m", "origin_choice": 2, "cell": {"a": 10.838}, "sites": [["Hg", "8a", 0.125, 0.125, 0.125], ["Cr", "16d", 0.5, 0.5, 0.5], ["Se", "32e", 0.2655, 0.2655, 0.2655]]}}, "notes_on_the_results": {"notes": ["Relaxed HgCr₂Se₄: space group Fd-3m, 14 atoms in the primitive cell, 22.62 Å³ per atom, 6.51 g/cm³", "Neighbours: Hg has 4 Se at 2.63 Å [HgSe₄ tetrahedron]. Cr has 6 Se at 2.55 Å [CrSe₆ octahedron, angles 82 to 98°]. Se has 3 Cr at 2.55 Å and 1 Hg at 2.63 Å. The shortest Cr–Cr distance is 3.83 Å.", "Formation energy: −0.744 eV per atom, from bcc Hg (space group Im-3m; PBE0 puts this form 18 meV per atom lower than α-Hg), antiferromagnetic bcc Cr (space group Im-3m) and trigonal Se (space group P3_121).", "Magnetism: ferromagnetic, with a net moment of 6.00 μB per formula unit (μ₀M = 0.442 T). The moments within atomic spheres, whose radii are about 0.4 of each atom's shortest bond and so grow with it, are Cr 3.03, Se −0.13 μB. r²SCAN searched the magnetic orders from six collinear starts, and its best with opposed spins was then relaxed in PBE0 too. In PBE0 that lies 15.7 meV per Cr above parallel spins. In r²SCAN itself, the best order with opposed spins lies 17.2 meV per Cr above parallel spins.", "r²SCAN had relaxed the crystal to 22.67 Å³ per atom.", "In our tests HSE06 gave gaps of over 1 eV to several magnetic chalcogenides of V to Ni that may really be metals. So this one's gap may be false too, and its energy and structure are less sure than usual.", "Band gap (PBE0): 1.06 eV, from the top of the valence bands at Γ in the majority spin to the bottom of the conduction bands at Γ in the other. The least direct gap within one spin is 1.27 eV, at Γ. On this structure r²SCAN has no gap."], "on_the_method": {"caveats": ["In our tests HSE06 gave gaps of over 1 eV to several magnetic chalcogenides of V to Ni that may really be metals. So this one's gap may be false too, and its energy and structure are less sure than usual."]}}, "run_times": {"this_calculation": ["r²SCAN single point, 6 runs: from 5 s (14 atoms, 5×5×5 k-mesh, light settings) to 58 s (14 atoms, 32 k-points, spin-polarised) on 4 vCPUs, summing to 2.4 min.", "r²SCAN single point, 9 runs (spin-polarised): from 8 s (14 atoms, 5×5×5 k-mesh, light settings) to 42 s (28 atoms, 256 k-points) on 16 vCPUs, summing to 3.2 min.", "r²SCAN relaxation, 2 runs (spin-polarised): 15 s (14 atoms, 5×5×5 k-mesh, 5 steps) and 1.8 min (28 atoms, 256 k-points, 4 steps) on 16 vCPUs.", "r²SCAN+U single point, 16 runs (14 atoms, spin-polarised): from 5 s (3×3×3 k-mesh) to 2.2 min (128 k-points) on 4 vCPUs, summing to 13 min.", "r²SCAN+U single point, 4 runs (28 atoms, spin-polarised): from 11 s (32 k-points, light settings) to 19 s (64 k-points) on 16 vCPUs, summing to 57 s.", "r²SCAN+U search for the lowest filling of the orbitals, 2 runs (14 atoms, 2×2×2 k-mesh, spin-polarised, light settings): 5 to 7 s each on 4 vCPUs (AMD EPYC).", "PBE0 single point, 2 runs (14 atoms, spin-polarised): 1.8 min (32 k-points) and 1.8 min (4×4×4 k-mesh) on 16 vCPUs (Intel Xeon).", "PBE0 single point (28 atoms, 16 k-points, spin-polarised): 52 s on 32 vCPUs (AMD EPYC).", "PBEsol+U single point, 12 runs (spin-polarised): from 8 s (14 atoms, 2×2×2 k-mesh) to 2.8 min (28 atoms, 4 k-points) on 4 vCPUs, summing to 14 min.", "PBEsol+U search for the lowest filling of the orbitals, 2 runs (spin-polarised, light settings): 33 s (14 atoms, 2×2×2 k-mesh) and 86 s (28 atoms, 4 k-points) on 4 vCPUs.", "PBE0 single point (14 atoms, 32 k-points, spin-polarised): 84 s on 16 vCPUs (AMD EPYC).", "PBE0 single point (28 atoms, 16 k-points, spin-polarised): 3.7 min on 32 vCPUs (AMD EPYC).", "PBE0 relaxation (14 atoms, 32 k-points, spin-polarised, 3 steps): 2.0 min on 16 vCPUs (AMD EPYC).", "PBE0 relaxation (28 atoms, 16 k-points, spin-polarised, 4 steps): 2.6 min on 32 vCPUs (Intel Xeon).", "r²SCAN single point with band energies, 5 runs (14 atoms, 7×7×7 k-mesh, spin-polarised): from 20 s (bands at 6 k-points) to 46 s (bands at 109 k-points) on 16 vCPUs, summing to 2.2 min.", "PBE0 single point with band energies (14 atoms, 4×4×4 k-mesh, bands at 1 k-point, spin-polarised): 1.7 min on 16 vCPUs (Intel Xeon).", "Together these used 10 vCPU-hours."]}}